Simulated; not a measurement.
{"formula": "Na2ZnSiO4", "space_group": "Pna2_1", "property": "lattice thermal conductivity", "of": {"temperature_K": 600}, "method": {"name": "the phonons' Boltzmann equation with three-phonon, four-phonon and isotope scattering, and wave-like tunnelling between branches, on forces from r²SCAN", "program": "The DFT code, phono3py 4.13 and FourPhonon 1.3, with our own scripts for the force constants", "known_error": "In our tests near 300 K, some in PBEsol, crystals that were too anharmonic for this method or had imaginary modes came out at 0.3 to 4 times the measured value."}, "notes": ["The crystal is taken as perfectly ordered, and any mixing of its elements on one kind of site, as in a solid solution, would usually lower the conductivity, and greatly if their masses differ widely.", "An element's sites are numbered in the order in which the structure lists them.", "Wavevectors q are in the reciprocal axes of the conventional cell.", "The remaining notes are on the crystal's structure and ground state.", "The gap in r²SCAN is typically 20 to 30% too narrow, by our tests."], "caution": "Some of these results are doubtful; see the notes after them.", "values": {"conductivity_W_per_m_K": null}, "structure": {"cell": {"a": 10.816, "b": 5.229, "c": 7.087}, "sites": [["Na", "4a", 0.0921, 0.2525, 0], ["Na", "4a", 0.1571, 0.7883, 0.2468], ["Zn", "4a", 0.1564, 0.7982, 0.7493], ["Si", "4a", 0.094, 0.3034, 0.498], ["O", "4a", 0.0533, 0.7623, 0.9727], ["O", "4a", 0.1094, 0.6132, 0.5248], ["O", "4a", 0.1455, 0.1649, 0.689], ["O", "4a", 0.1694, 0.2196, 0.3067]], "relaxed_in": "r²SCAN", "starting_structure": "a calculated one from the Materials Project"}, "ground_state": {"method": "r²SCAN", "program": "dft", "energy_above_hull_meV_per_atom": 0, "magnetic_order": "none"}, "notes_on_the_results": {"notes": ["The conductivity isn't settled, since the calculation gives its phonons a mean width of 18.6% of their frequencies, counting none as over 100%, which is too wide for the method, whose limit is 8%. That width may be the method's error, since the crystal has stiff bonds, with phonons up to 995 cm⁻¹, and where such bonds swing, as in a molecular ion, this method can overstate four-phonon scattering. Without four-phonon scattering, whose calculated rates are unsure once they are so high, the mean width would be 7.3%. The fitted force constants give no imaginary phonon.", "The solution itself came to 1.05 W/(m K), as a mean over directions. That and the figures below may be far off, and count as no values. In our tests, crystals that were too anharmonic mostly came out at 0.4 to 0.9 times their measured conductivities, but CuI at 4 times. The force constants were fitted to the forces in 70 randomly displaced supercells, with Born charges found by perturbation theory with r²SCAN.", "By direction, the solution came to 0.90 W/(m K) along a, 0.99 along b and 1.26 along c.", "The heat capacity is 3.01 MJ/(m³ K). In displacements as large as classical thermal motion's, the cubic forces are 23% of the harmonic ones. The strongest bonds set that figure, which says little of a loosely held atom. Over all the modes, most of which carry little heat, the phonons' widths are on average 18.6% of their frequencies, and would be 7.3% without four-phonon scattering. Four-phonon collisions make 48% of the scattering of those that carry the heat.", "Half of the heat is carried by phonons below 45 cm⁻¹, and nine tenths below 248, in a spectrum that reaches 995 and whose widest gap runs from 590 to 850. Half is carried by free paths of over 3.4 nm, in modes that hold 0.24% of the heat capacity. Half is carried by phonons that are faster than 3.2 km/s, and half by those that live longer than 1.0 ps. These medians follow whichever modes still carry the heat, so more scattering can raise them.", "By frequency, in steps of 50 cm⁻¹ from zero, the shares of the heat are 53, 14, 9, 8, 6, 3, 2 and 1%, with 4% above 400. By branch, counted from the lowest at each wavevector, the first 6 carry 16, 40, 8, 1, 1 and 1%, and the other 90 together 34%.", "These are the 8 modes with the largest shares of the heat on this mesh of 189 wavevectors, each with its number of equivalent wavevectors, its frequency, speed and lifetime, and their joint share: branch 2 at q = (0, 1/9, 0), ×2, 29 cm⁻¹, 4.0 km/s, 12 ps, 11.3%; branch 2 at q = (0, 0, 1/7), ×2, 27 cm⁻¹, 4.0 km/s, 11 ps, 9.2%; branch 3 at q = (0, 0, 1/7), ×2, 43 cm⁻¹, 6.2 km/s, 2.8 ps, 5.8%; branch 2 at q = (1/3, 0, 0), ×2, 39 cm⁻¹, 3.6 km/s, 3.6 ps, 4.5%; branch 2 at q = (0, 0, 2/7), ×2, 54 cm⁻¹, 3.8 km/s, 5.9 ps, 3.9%; branch 1 at q = (0, 0, 1/7), ×2, 27 cm⁻¹, 4.0 km/s, 4.5 ps, 3.9%; branch 2 at q = (0, 1/9, 1/7), ×4, 32 cm⁻¹, 3.5 km/s, 2.0 ps, 2.6%; branch 1 at q = (0, 1/9, 1/7), ×4, 29 cm⁻¹, 2.9 km/s, 2.2 ps, 2.0%. The modes nearest Γ also stand for the longer waves that the mesh misses, so their shares, and those of the lowest frequencies, depend on the mesh. The four-phonon rates are sampled at random, so the lifetime and share of a mode that is scattered mostly that way can be far off.", "It would be 49% higher without four-phonon scattering, the same with one isotope of each element, and the same by relaxation times, which treat every collision as resisting the flow. Tunnelling between modes gives 73% of it, or 0.76 W/(m K), which is left out of the shares of the heat above. Our own correction for the longest sound waves, which phono3py's mesh samples poorly, gives 4% of the conductivity. In grains of 100 nm, whose walls scatter every phonon, it is 1.01 W/(m K), or 96% as much. That includes 0.76 W/(m K) of tunnelling, which was calculated again with the walls' scattering added to the modes' widths. Of the heat in those grains, tunnelling aside, half is carried below 53 cm⁻¹ and nine tenths below 258, and the lowest three branches carry 58%. With tunnelling, the conductivity within such a grain is 0.89 W/(m K) along a, 0.95 along b and 1.20 along c. Tunnelling isn't calculated again for the mean values without four-phonon scattering and with one isotope of each element, but is held at 0.76 W/(m K).", "By the fitted force constants, the lowest optical mode at Γ is 60 cm⁻¹, with 34% of its kinetic energy on Zn, 33% on O (15% on O3) and 33% on Na (19% on Na2 and 14% on Na1); and the lowest mode of the waves that double the cell, at q = (1/2, 0, 0), is 36 cm⁻¹, moving the atoms mostly along b, with 31% of its kinetic energy on Zn, 29% on O, 28% on Na (16% on Na1 and 12% on Na2) and 12% on Si. Under 40 cm⁻¹ the fit can be off by tens of cm⁻¹, and can hide a weak instability. A mode can be low because its atoms are heavy, so these shares needn't show which atom is held most loosely.", "At 600 K its phonons are strongly damped. Heat then also shifts their frequencies, which is left out, and can change the value by a third or more. The widths and the four-phonon share may be too high, and the conductivity too low, since the crystal has stiff bonds, with phonons up to 995 cm⁻¹, and where such bonds swing, as in a molecular ion, this method can overstate four-phonon scattering.", "A separate calculation of its harmonic spectrum, by frozen waves, found no imaginary mode at its own wavevectors."]}, "run_times": {"this_property": ["Drawing of randomly displaced supercells: 4 s on 4 vCPUs (AMD EPYC).", "r²SCAN single point, 70 runs: from 5 s (160 atoms, 1 k-point) to 54 s (160 atoms, 4 k-points) on 16 vCPUs, summing to 21 min.", "r²SCAN single point, 4 runs (96 atoms, 2 k-points): 31 to 32 s each on 4 vCPUs (Intel Xeon), summing to 2.1 min.", "r²SCAN DFPT permittivity and Born charges with their ground state (32 atoms, 36 k-points, further k-points of its own for the field's response): 31 s on 16 vCPUs (Intel Xeon).", "phono3py and FourPhonon, phonon Boltzmann transport with three-phonon scattering and randomly sampled four-phonon processes, after a fit of force constants to given forces (32 atoms, 189 three-phonon q-points): 9.7 min on 16 vCPUs (AMD EPYC).", "Together these used 8.4 vCPU-hours."]}}